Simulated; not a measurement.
{"material": "amorphous Al₅₇Hf₄₃ oxide", "family": "amorphous high-κ oxides", "design": {"base": "Hf", "second": "Al", "second_percent": 57, "third": null, "third_percent": 0, "fourth": null, "fourth_percent": 0, "nitrogen": 0}, "nominal_atomic_percent": {"Al": 20.99, "Hf": 15.84, "O": 63.17}, "method": "One cell of this glass, which learned potentials quenched from the melt and DFT then relaxed. One cell's values scatter about the glass's. Springs kept the hot anions from pairing. So fast a quench leaves more disorder than a real glass has, and the composition may really crystallise or unmix. VASP then calculated the cells in r²SCAN+rVV10 at one k-point, without spin. A cell counts as relaxed if no force is over 0.15 eV/Å. A learned potential proposes how the ions follow a strain or a field, and directions in which it slides are pinned. That can leave one cell's modulus a fifth too high. The moduli are Voigt's averages, an upper bound. Neighbours are counted within 1.32 times the cation's usual distance to its three nearest anions, and their means are over the cations. The mean bond length averages each kind of bond's median. The formation energy is from the elements' crystals and molecules, whose runs had their own cutoff and k-meshes, with no correction. The electrons' responses are plain r²SCAN's. The spectrum is of independent electrons on a finer mesh, with the empty bands raised by HSE06's shift. Tauc's line is fitted where α is 30,000 to 200,000 per cm, and no gap is given where it ends well below the cells' lowest transitions. The index is at 633 nm, from ε∞ in a finite field, with that spectrum's dispersion.", "check_against_measurements": {"summary": "Against measurements on dense films and bulk glasses of oxides and oxynitrides, this method's mean error, and its root-mean-square error in a change, were: density 1% low and 5% (45 cases); Young's modulus 18% low and 21% (29 cases); index 1% high and 3% (34 cases); dielectric constant κ 3% low and 37% (76 cases); Tauc gap 13% low and 23% (31 cases, and 1 with no value). Over amorphous materials of all sorts, they were 1% high and 2% for 50 bond lengths, and 1% high and 13% for 53 coordination numbers. No formation energy or thermal conductivity was compared.", "properties": {"density": {"bar": "met", "least_change_taken_as_resolved": "12%"}, "Young's modulus": {"bar": "missed, with an error in a change of 21% (23% among films), against a bar of 11% and 64% for predicting no change", "least_change_taken_as_resolved": "26%"}, "refractive index": {"bar": "missed, with an error in a change of 4.1% among films, against a bar of 3.5% and 19% for predicting no change", "least_change_taken_as_resolved": "7%"}, "dielectric constant κ": {"bar": "missed, with an error in a change of 37% (45% among films), against a bar of 15% and 90% for predicting no change", "least_change_taken_as_resolved": "57%"}, "Tauc gap": {"bar": "missed, with an error in a change of 23%, against a bar of 9% and 39% for predicting no change", "least_change_taken_as_resolved": "26%"}, "mean bond length": {"bar": "missed, with an error in a change of 2.7% among films, against a bar of 2% and 22% for predicting no change", "least_change_taken_as_resolved": "4%"}, "mean coordination number": {"bar": "missed, with an error in a change of 13% (15% among films), against a bar of 10% and 69% for predicting no change", "least_change_taken_as_resolved": "17%"}}}, "atoms_in_the_cell": {"Al": 20, "Hf": 16, "O": 62}, "density_g_per_cm3": 6.723, "youngs_modulus_gpa": 147.412, "mean_coordination": 5.611, "mean_bond_length_angstrom": 1.98, "formation_energy_ev_per_atom": -3.466, "static_dielectric_constant": 16.22, "refractive_index": 1.919, "tauc_gap_ev": 5.81, "bulk_modulus_gpa": 120.984, "shear_modulus_gpa": 56.831, "electronic_dielectric_constant": 3.601, "hse06_gap_between_levels_at_gamma_ev": 5.714, "failures": [], "structure_from_the_learned_potential": {"cubic_cell_side_angstrom": 10.278, "positions_angstrom": {"Al": [[7.057, 4.852, 3.467], [6.357, 8.319, 6.131], [3.889, 8.09, 8.347], [6.539, 7.145, 9.184], [1.421, 9.662, 6.928], [9.382, 9.552, 1.788], [8.489, 6.748, 0.778], [9.883, 4.604, 1.395], [9.391, 5.568, 4.14], [5.508, 1.136, 6.33], [7.603, 1.928, 4.45], [3.793, 5.969, 5.429], [6.912, 8.051, 2.975], [1.272, 9.235, 9.825], [2.021, 1.829, 8.869], [2.622, 1.995, 5.664], [1.093, 6.627, 5.823], [5.147, 1.477, 9.278], [2.062, 4.434, 3.157], [3.103, 2.406, 0.99]], "Hf": [[4.222, 8.811, 1.199], [9.236, 7.32, 7.964], [9.349, 9.155, 5.087], [9.754, 1.772, 0.266], [6.79, 4.564, 6.53], [3.825, 4.465, 8.269], [0.043, 2.522, 4.019], [0.725, 4.117, 7.43], [1.491, 7.686, 2.91], [7.125, 3.967, 9.5], [6.298, 0.936, 1.623], [3.683, 9.011, 5.026], [8.957, 1.682, 7.37], [4.602, 3.039, 3.534], [1.763, 6.422, 10.213], [5.05, 5.647, 1.327]], "O": [[7.873, 5.613, 5.014], [2.249, 5.374, 6.501], [6.231, 1.584, 3.508], [0.746, 7.763, 8.9], [7.098, 5.734, 0.324], [4.23, 1.593, 2.064], [3.055, 8.798, 9.802], [7.5, 8.561, 4.516], [7.212, 1.669, 6.163], [0.296, 2.456, 8.663], [8.087, 8.408, 6.784], [8.771, 3.566, 0.361], [6.224, 6.451, 2.876], [2.48, 7.19, 4.746], [2.503, 2.791, 7.287], [3.336, 6.827, 1.514], [5.45, 9.811, 5.574], [1.177, 5.644, 2.059], [4.97, 7.403, 5.262], [1.139, 8.119, 1.042], [3.593, 4.872, 4.06], [7.301, 5.942, 8.026], [1.64, 0.151, 8.488], [0.158, 2.695, 6.067], [5.86, 9.305, 2.37], [3.367, 6.445, 8.832], [6.097, 3.903, 4.739], [10.05, 5.799, 6.866], [9.06, 0.892, 4.378], [8.354, 8.113, 1.912], [8.465, 3.365, 3.906], [4.876, 0.688, 7.823], [5.616, 8.026, 7.89], [6.31, 2.3, 0.078], [1.635, 1.662, 0.392], [2.996, 8.63, 6.939], [0.153, 9.301, 3.228], [8.386, 3.694, 7.681], [4.343, 2.038, 5.358], [5.785, 3.326, 7.924], [5.105, 0.085, 0.166], [3.645, 2.459, 9.537], [0.483, 8.202, 6.418], [3.11, 9.023, 3.02], [5.935, 4.042, 2.272], [1.786, 4.584, 9.167], [8.16, 7.817, 9.594], [0.575, 4.594, 4.293], [8.368, 0.765, 1.687], [8.702, 5.471, 2.467], [10.236, 7.091, 4.353], [2.217, 0.274, 5.562], [9.924, 5.899, 0.101], [3.234, 3.945, 1.82], [9.973, 0.101, 6.658], [8.392, 1.212, 9.128], [5.425, 7.501, 0.275], [4.836, 5.281, 6.709], [5.053, 4.728, 9.834], [0.278, 3.073, 2.059], [10.171, 10.031, 0.305], [2.178, 2.652, 4.037]]}}, "structure_relaxed_by_dft": {"cubic_cell_side_angstrom": 10.271, "positions_angstrom": {"Al": [[7.044, 4.863, 3.457], [6.344, 8.318, 6.123], [3.889, 8.089, 8.341], [6.523, 7.131, 9.186], [1.42, 9.645, 6.927], [9.384, 9.542, 1.781], [8.483, 6.751, 0.769], [9.883, 4.607, 1.388], [9.378, 5.54, 4.143], [5.487, 1.141, 6.332], [7.588, 1.964, 4.462], [3.788, 5.971, 5.43], [6.909, 8.044, 2.974], [1.265, 9.24, 9.815], [2.033, 1.828, 8.863], [2.581, 2.01, 5.671], [1.087, 6.614, 5.813], [5.155, 1.487, 9.27], [2.071, 4.429, 3.152], [3.108, 2.4, 0.993]], "Hf": [[4.217, 8.82, 1.205], [9.226, 7.318, 7.956], [9.339, 9.148, 5.084], [9.754, 1.78, 0.272], [6.796, 4.55, 6.518], [3.824, 4.457, 8.258], [0.057, 2.504, 4.013], [0.706, 4.109, 7.44], [1.487, 7.668, 2.901], [7.12, 3.972, 9.496], [6.3, 0.937, 1.626], [3.672, 9.014, 5.018], [8.952, 1.671, 7.362], [4.593, 3.025, 3.542], [1.772, 6.437, 10.193], [5.022, 5.631, 1.335]], "O": [[7.85, 5.625, 5.009], [2.248, 5.368, 6.497], [6.233, 1.587, 3.507], [0.744, 7.774, 8.878], [7.088, 5.737, 0.331], [4.227, 1.583, 2.072], [3.035, 8.765, 9.804], [7.49, 8.562, 4.511], [7.195, 1.678, 6.173], [0.296, 2.435, 8.655], [8.071, 8.402, 6.776], [8.774, 3.58, 0.348], [6.206, 6.451, 2.869], [2.475, 7.183, 4.743], [2.517, 2.804, 7.304], [3.311, 6.826, 1.519], [5.437, 9.811, 5.566], [1.175, 5.623, 2.047], [4.96, 7.4, 5.269], [1.102, 8.113, 1.04], [3.606, 4.876, 4.051], [7.297, 5.917, 8.037], [1.661, 0.15, 8.48], [0.258, 2.648, 6.055], [5.862, 9.297, 2.362], [3.371, 6.441, 8.817], [6.124, 3.863, 4.73], [10.042, 5.797, 6.854], [9.04, 0.903, 4.402], [8.35, 8.105, 1.909], [8.495, 3.387, 3.941], [4.864, 0.676, 7.827], [5.614, 8.011, 7.883], [6.303, 2.31, 0.091], [1.641, 1.656, 0.391], [2.987, 8.614, 6.932], [0.152, 9.302, 3.227], [8.436, 3.7, 7.643], [4.317, 2.053, 5.372], [5.797, 3.309, 7.927], [5.089, 0.095, 0.166], [3.651, 2.467, 9.536], [0.481, 8.192, 6.396], [3.1, 9.012, 3.014], [5.934, 4.036, 2.271], [1.78, 4.581, 9.164], [8.143, 7.819, 9.581], [0.585, 4.584, 4.284], [8.37, 0.767, 1.694], [8.692, 5.461, 2.465], [10.221, 7.071, 4.338], [2.21, 0.276, 5.559], [9.918, 5.906, 0.091], [3.248, 3.947, 1.812], [9.964, 0.08, 6.683], [8.367, 1.233, 9.121], [5.397, 7.492, 0.271], [4.84, 5.247, 6.685], [5.056, 4.733, 9.822], [0.271, 3.061, 2.046], [10.154, 10.033, 0.29], [2.194, 2.655, 4.012]]}}, "run_times": ["melt and quench on the learned potential PET-MAD-S 1.6 (with VASP's single points, to correct its pressure), 6 runs (98 to 103 atoms): 3,784 to 7,828 s each on 4 vCPUs (AMD EPYC, Intel Xeon).", "r²SCAN+rVV10 relaxation in VASP, 6 runs (98 to 103 atoms): 271 to 501 s each on 16 vCPUs (AMD EPYC, Intel Xeon).", "r²SCAN response to a field in VASP, 4 runs (98 to 103 atoms): 561 to 1,178 s each on 16 vCPUs (AMD EPYC, Intel Xeon).", "r²SCAN+rVV10 force constants in VASP, 4 runs (98 to 103 atoms): 448 to 1,754 s each on 16 vCPUs (AMD EPYC, Intel Xeon).", "r²SCAN+rVV10 elastic constants in VASP, 6 runs (98 to 103 atoms): 734 to 1,815 s each on 16 vCPUs (AMD EPYC, Intel Xeon).", "HSE06 levels in VASP, 4 runs (98 to 103 atoms): 117 to 179 s each on 16 vCPUs (AMD EPYC, Intel Xeon).", "r²SCAN optical spectrum in VASP, 4 runs (98 to 103 atoms): 405 to 688 s each on 16 vCPUs (AMD EPYC)."]}